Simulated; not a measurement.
{"formula": "SmTiO3", "space_group": "Pnma", "property": "Bader charges", "method": {"name": "r²SCAN+U (U = 1.4 eV on Ti), with Bader's analysis of the density", "program": "our DFT code", "known_error": "In our tests on ten compounds of lanthanides with 4f in the core, our DFT code's charge on the lanthanide was 0.03 to 0.08 e higher than VASP's, and no other element's differed by more."}, "notes": ["A Bader charge is not an oxidation state: in a salt it's usually smaller, and in an alloy it also counts how the atoms share the space.", "Our own script averages the atoms' charges, and gives any maximum of the density on a bond between two like atoms of a non-metal or metalloid to those atoms.", "The remaining notes are on the crystal's structure and ground state.", "Sm is calculated as trivalent, with its 4f electrons held in the core, so their moment and levels are left out. Its PAW file is pslibrary's, regenerated with an added f projector that was set by agreement with VASP.", "Sm's empty 4f level may really lie below the conduction band, and narrow the gap.", "r²SCAN+U can choose the wrong magnetic order, or give one to a crystal that really has none.", "A U can give moments to a compound with one d electron that really has none, as it does the metal SrVO₃, and VO₂, whose ions really pair."], "caution": "The crystal's structure or ground state is in some doubt; see the notes after the results.", "structure": {"cell": {"a": 5.774, "b": 7.699, "c": 5.422}, "sites": [["Sm", "4c", 0.0712, 0.25, 0.4787], ["Ti", "4a", 0, 0, 0], ["O", "4c", 0.4668, 0.25, 0.6108], ["O", "8d", 0.1937, 0.5524, 0.6955]], "relaxed_in": "r²SCAN+U (U = 1.4 eV on Ti)", "starting_structure": "a calculated one from the Materials Project"}, "values": {"mean_charges_e": {"Sm": 2.17, "Ti": 2.04, "O": -1.4}, "mean_basin_volumes_Å3": {"Sm": 14.8, "Ti": 7.8, "O": 12.6}}, "ground_state": {"method": "r²SCAN+U", "program": "our DFT code", "energy_above_hull_meV_per_atom": 0, "magnetic_order_without_4f_moments": "ferromagnetic"}, "notes_on_the_results": {"notes": ["The remaining notes are on the crystal's structure and ground state.", "The lowest calculated mixture of competing phases rests on the fitted energy of Ti, with which that metal's compounds are usually off by 0.1 eV for each of its atoms, and seldom by over 0.3. Alloys and other metal-rich compounds of Ti are left out in r²SCAN+U, and one of them might lower the mixture."]}, "run_times": {"this_property": ["Our DFT code, r²SCAN+U single point with Bader charges (20 atoms, 160 k-points, spin-polarised): 30 s on 16 vCPUs (AMD EPYC)."]}}